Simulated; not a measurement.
{"formula": "YC2", "space_group": "C2/m", "property": "Bader charges", "method": {"name": "r²SCAN, with Bader's analysis of the density", "program": "our DFT code", "known_error": "In our tests on over 100 crystals, our DFT code's and VASP's mean charges of an element differed by 0.01 e in the median, and by about 0.3 e at most, in perchlorates, where our DFT code's match a calculation with all the electrons."}, "notes": ["Sites are numbered by element in the order of the structure's list, and are given only where an element's atoms differ by 0.05 e or more.", "A Bader charge is not an oxidation state: in a salt it's usually smaller, and in an alloy it also counts how the atoms share the space.", "Our own script averages the atoms' charges, and gives any maximum of the density on a bond between two like atoms of a non-metal or metalloid to those atoms.", "Electrons between the atoms, as in an electride, count as an atom's unless the density has a maximum there."], "values": {"mean_charges_e": {"Y": 1.85, "C": -0.92}, "charges_of_unlike_sites_e": {"C1": -1.1, "C2": -0.74}, "mean_basin_volumes_Å3": {"Y": 14.1, "C": 12.7}}, "structure": {"cell": {"a": 5.167, "b": 5.081, "c": 6.133, "beta": 100.17}, "sites": [["Y", "4i", 0.206, 0, 0.2999], ["C", "4i", 0.2867, 0, 0.6914], ["C", "4i", 0.4077, 0, 0.9105]], "relaxed_in": "r²SCAN", "starting_structure": "a calculated one from the Open Quantum Materials Database"}, "ground_state": {"method": "r²SCAN", "program": "our DFT code", "energy_above_hull_meV_per_atom": 33, "magnetic_order": "none"}, "run_times": {"this_property": ["Our DFT code, r²SCAN single point with Bader charges (6 atoms, 1,176 k-points): 19 s on 4 vCPUs (AMD EPYC)."]}}